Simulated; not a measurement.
{"material": "amorphous Sn₅₄Zn₃₁Zr₈In₇ oxide", "nominal_atomic_percent": {"In": 2.64, "O": 62.34, "Sn": 20.34, "Zn": 11.68, "Zr": 3.01}, "how_its_cells_were_made": "The learned potential PET-MAD-S 1.6 cooled 6 melts of about 100 atoms (starting temperature 3100 to 3500 K) at 69 to 78 K/ps, with its pressure corrected to DFT's, to 45% of their starting temperature, and then to 300 K in a few ps. VASP, in r²SCAN+rVV10 without spin, then relaxed each glass's atoms and volume at 0 K. Springs kept the hot anions from pairing. So fast a quench leaves more disorder than a real glass has, and the composition may really crystallise or unmix.", "cell": "Number 1 of 6. One cell's values scatter about the glass's.", "atoms_in_the_cell": {"In": 2, "O": 63, "Sn": 21, "Zn": 12, "Zr": 3}, "structure": {"method": "A learned potential's quench, last relaxed in r²SCAN+rVV10 by our DFT code.", "cubic_cell_side_angstrom": 10.889, "positions_angstrom": {"In": [[6.76, 6.9, 0.4], [1.96, 4.02, 1.34]], "O": [[2.75, 5.84, 0.77], [5.64, 4.66, 0.31], [4.02, 1.71, 8.22], [7.84, 0.6, 4.46], [9.57, 9.38, 2.62], [2.6, 0.23, 2.21], [2.1, 1.77, 5.35], [5.12, 7.1, 10.04], [2.4, 8.11, 10.02], [0.14, 4.86, 0.46], [7.01, 2.49, 9.79], [9.51, 4.46, 8.57], [0.45, 10.18, 0.63], [5.79, 6.3, 5.81], [4.54, 1.71, 0.4], [1.08, 8.91, 7.73], [10.73, 10.74, 6.05], [6.29, 2.22, 6.37], [6.09, 4.9, 8.11], [5.44, 10.35, 6.28], [4.84, 5.98, 2.87], [2.81, 3.72, 9.99], [3.33, 3.04, 2.69], [3.9, 4.27, 5.83], [7.87, 7.74, 4.74], [0.13, 0.71, 2.99], [9.62, 10.15, 9.33], [8.29, 5.72, 10.44], [9.86, 2.22, 6.56], [10.81, 7.88, 4.66], [2.09, 9.6, 4.5], [2.89, 10.54, 10.1], [4.45, 0.76, 3.88], [3.96, 8.34, 7.93], [4.87, 9.41, 0.96], [8.83, 0.33, 0.81], [9.71, 7.15, 7.32], [10.0, 2.42, 10.16], [9.77, 7.15, 1.37], [2.18, 5.51, 3.69], [7.99, 4.81, 6.02], [0.93, 5.78, 8.92], [1.2, 0.79, 8.68], [10.76, 8.04, 10.19], [7.01, 7.67, 7.92], [2.04, 6.68, 6.26], [0.38, 4.71, 5.69], [1.44, 2.17, 0.28], [6.42, 1.32, 2.14], [3.98, 7.89, 4.69], [9.53, 5.44, 3.28], [5.88, 3.71, 4.17], [5.81, 10.15, 9.11], [8.5, 9.52, 6.59], [1.51, 7.96, 2.4], [3.59, 5.72, 8.31], [7.29, 7.08, 2.35], [0.63, 3.21, 2.75], [8.08, 3.51, 1.55], [7.74, 8.62, 10.54], [7.69, 0.59, 8.01], [5.8, 9.33, 3.71], [1.24, 3.23, 7.72]], "Sn": [[2.13, 7.21, 8.16], [5.7, 0.89, 7.76], [4.01, 4.51, 3.85], [4.12, 9.91, 4.83], [9.46, 9.2, 0.49], [0.84, 1.42, 6.82], [4.26, 9.07, 9.95], [4.02, 5.29, 10.25], [0.95, 9.82, 9.56], [2.03, 7.42, 4.38], [10.41, 8.81, 6.43], [5.99, 4.18, 6.17], [9.23, 5.09, 1.29], [9.22, 7.47, 3.28], [6.38, 2.8, 0.75], [5.26, 6.79, 7.74], [2.98, 1.65, 9.91], [9.71, 4.17, 6.65], [1.86, 1.75, 3.41], [0.98, 9.84, 2.64], [4.65, 0.27, 1.86]], "Zn": [[8.78, 0.68, 6.19], [8.0, 6.77, 6.44], [7.17, 9.73, 5.1], [7.61, 4.28, 9.24], [9.95, 6.52, 9.16], [10.64, 1.33, 0.88], [8.44, 0.41, 2.67], [6.2, 1.75, 4.29], [0.33, 4.74, 3.84], [2.16, 4.6, 6.6], [1.19, 7.07, 0.55], [8.6, 1.24, 9.74]], "Zr": [[5.87, 7.27, 3.9], [7.75, 9.44, 8.6], [0.48, 3.72, 9.56]]}}, "density": {"method": "The volume that VASP's r²SCAN+rVV10 gave after the learned potential's quench.", "known_error": "It was 4% from the measured density (root mean square) in 45 oxide glasses and dense films.", "g_per_cm3": 6.16}, "thermal_conductivity": {"method": "Calculated by the harmonic theory of Allen and Feldman, in r²SCAN+rVV10 without spin, by our plane-wave PAW DFT code. That relaxed the cell's atoms again at its volume, to 0.003 eV/Å, and found its force constants by perturbation theory, at 500 eV and Γ. They were interpolated to 4×4×4 wavevectors, with the long-ranged forces of the Born charges. A mode's diffusivity sums its couplings to the others by the heat flux, and we gave that sum's delta function a Gaussian's standard deviation of 1 meV, which is four spacings of the lower half of the modes. The modes have Bose–Einstein statistics, and the structure is frozen at every temperature. Anharmonicity, the long free paths of sound waves, any electrons' heat and a film's interfaces are left out.", "known_error": "It usually reads low, and it failed its check on films. For about 55 bulk oxide glasses at room temperature, it gave a median 0.8 of the measured value, and 0.65 to 1.1 for eight in ten. About a quarter of those were measured as diffusivities, which we multiplied by our own heat capacities. For 19 oxide and nitride films the median was 0.8 too, but that range was 0.5 to 1.6, and it predicted the changes between one laboratory's films no better than assuming none. In–Zn and In–Ga–Zn oxides read 0.45 to 0.75, and no oxide of Hf or Zr could be checked. Other temperatures are nearly unchecked, and the cold values can be much lower still, as Si₃N₄'s was at 100 K.", "at_300_k_w_per_m_k": 0.792, "along_x_y_and_z_at_300_k_w_per_m_k": [0.805, 0.833, 0.738], "by_temperature_w_per_m_k": {"100 K": 0.438, "150 K": 0.578, "200 K": 0.676, "250 K": 0.744, "300 K": 0.792, "400 K": 0.85, "500 K": 0.883, "600 K": 0.902}}, "dielectric_response": {"method": "Perturbation theory in r²SCAN+rVV10 by our DFT code, on a shifted 2×2×2 mesh, with the ions' part from the harmonic modes at Γ. One soft mode can dominate that part in a cell.", "known_error": "These weren't themselves checked against measurements. In 356 oxide cells both constants were a median 2% above those of a method in VASP, whose static constant erred by about 25% against measured oxides. That one was 1.6 to 1.8 times too high for five of nine films with much La or Zr, and only 0.4 to 0.6 of the four highest measured constants, those of Nb₂O₅, SrTa₂O₆, LaLuO₃ and a bismuth borate.", "electronic_dielectric_constant": 4.23, "static_dielectric_constant": 14.9, "mean_born_charges_e": {"In": 3.26, "O": -2.09, "Sn": 3.99, "Zn": 2.25, "Zr": 4.89}}, "run_times": ["r²SCAN+rVV10 relaxation, perturbation theory with a field and Allen–Feldman sums in our DFT code (101 atoms): 688 s on 16 vCPUs (AMD EPYC)."]}